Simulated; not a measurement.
{"material": "In₀.₃₁₂₅Al₀.₆₈₇₅As₀.₆₈₇₅Sb₀.₃₁₂₅/MgS₀.₂₅Se₀.₇₅ on InP(110)", "family": "junctions between semiconductors of different families", "design": {"substrate": "InP", "face": "110", "first": "In0.3125Al0.6875As0.6875Sb0.3125", "second": "MgS0.25Se0.75"}, "junction": "In₀.₃₁₂₅Al₀.₆₈₇₅As₀.₆₈₇₅Sb₀.₃₁₂₅/MgS₀.₂₅Se₀.₇₅ on InP(110)", "substrate": "InP", "face": "110", "method": "VASP. Each layer is strained to the substrate's lattice and relaxed in r²SCAN+rVV10. Its band edges are HSE06's, plus the shift that spin–orbit coupling gives the valence edge in r²SCAN. A superlattice of the two, relaxed in r²SCAN, lines them up. An alloy's conduction edge is the centre of its lowest unfolded valley. Its valence edge comes from the centre of its cell's three top levels, split again by the standard three-band formula, with its parents' calculated splitting under this strain and the cell's own strength of spin–orbit coupling.", "check_against_measurements": {"summary": "Against 14 measured junctions between families, the barrier for holes missed by 0.38 eV on average and by up to 0.75. Ten have germanium or its tin alloy as one side, six of them from one laboratory, and all ten steps came out too large in size. Only two join a III–V to a II–VI, and both came out about 0.2 eV too small. The other two, with silicon and copper chloride, came out 0.6 eV too small, and silicon-rich layers were left out of these rules after that was seen. Ten were measured on (001), where the offset depends on the interface's make-up, and all were calculated on (110). Barriers for electrons missed by 0.34 on average, their changes were no better than predicting none, and the gaps weren't scored.", "properties": {"barrier for holes": {"bar": "missed, with values 0.38 eV off on average against a bar of 0.34, though its error in a change is 0.17 where predicting no change has 0.49", "least_change_taken_as_resolved": "0.65 eV"}}, "failed": {"barrier for electrons": "an error in a change of 0.34 eV, against a bar of 0.17 and 0.33 for predicting no change"}}, "limits": "The atoms are at rest and the interfaces abrupt. Each layer is taken as coherent and uniform, whether or not it could be grown so. This method's gaps are mostly too small, by up to about 0.3 eV in cubic III–V compounds, 0.5 in cubic II–VI ones and 0.9 in ZnO, so it can close a narrow gap that is really open. Real interfaces between families mix and dope each other, which is left out. Against the centre of the top levels in cells of 256 atoms, in r²SCAN without spin–orbit coupling, an alloy's valence edge was mostly within 0.04 eV, but up to 0.12 too low in alloys of very unlike anions, whose highest, partly localised level lay up to 0.18 above it. The small cell also mixes the valleys, so the conduction edge can lie 0.3 eV above the cell's lowest level, and is then uncertain by about 0.1.", "definition": "A barrier is the step in energy that a carrier meets in passing from the first layer into the second, as the mean of the superlattice's two interfaces. For electrons it is the second layer's conduction edge less the first's, and for holes the first layer's valence edge less the second's.", "barriers_eV": {"HSE06": {"electrons": -0.071, "holes": 2.192}, "HSE06 with spin–orbit coupling": {"electrons": -0.071, "holes": 2.228}}, "alignment_as_calculated": "of type II, with electrons in the second layer and holes in the first, whose edges lie 1.39 eV apart, though its smaller barrier is near enough to zero for the method's error to change the type", "first_layer": {"material": "In0.3125Al0.6875As0.6875Sb0.3125", "cell": "one special quasirandom structure of 32 atoms", "unstrained_a_by_Vegards_law_A": 5.947, "mean_strain_in_plane_percent": -1.04, "strain_along_growth_axis_percent": 0.57, "mean_tensile_stress_in_plane_GPa": -1.2, "mean_bond_lengths_A": {"Al–As": 2.476, "Al–Sb": 2.625, "In–As": 2.622, "In–Sb": 2.753}, "band_gap_eV": {"HSE06": 1.588, "HSE06 with spin–orbit coupling": 1.457}, "HSE06_valleys_above_conduction_edge_eV": {"Γ": [0.0], "X": [0.2, 0.19, 0.05], "Δ": [0.25, 0.24, 0.11], "L": [0.36, 0.39, 0.25, 0.25]}, "splitting_of_top_two_valence_bands_from_its_parents_under_this_strain_eV": 0.082, "small_cells_own_highest_level_above_the_valence_edge_eV": 0.074, "structure_before_relaxing": {"cell_A": [[8.323, 0.0, 0.0], [0.0, 11.77, 0.0], [0.0, 0.0, 8.463]], "symbols": ["In", "As", "Al", "As", "In", "As", "Al", "As", "Al", "Sb", "In", "As", "Al", "Sb", "Al", "As", "Al", "As", "In", "As", "Al", "As", "Al", "Sb", "Al", "As", "Al", "Sb", "Al", "Sb", "In", "As"], "positions_A": [[0.0, 0.0, 1.058], [0.0, 1.471, 3.174], [2.081, 2.942, 3.174], [2.081, 4.414, 1.058], [0.0, 0.0, 5.29], [0.0, 1.471, 7.405], [2.081, 2.942, 7.405], [2.081, 4.414, 5.29], [0.0, 5.885, 1.058], [0.0, 7.356, 3.174], [2.081, 8.828, 3.174], [2.081, 10.299, 1.058], [0.0, 5.885, 5.29], [0.0, 7.356, 7.405], [2.081, 8.828, 7.405], [2.081, 10.299, 5.29], [4.161, 0.0, 1.058], [4.161, 1.471, 3.174], [6.242, 2.942, 3.174], [6.242, 4.414, 1.058], [4.161, 0.0, 5.29], [4.161, 1.471, 7.405], [6.242, 2.942, 7.405], [6.242, 4.414, 5.29], [4.161, 5.885, 1.058], [4.161, 7.356, 3.174], [6.242, 8.828, 3.174], [6.242, 10.299, 1.058], [4.161, 5.885, 5.29], [4.161, 7.356, 7.405], [6.242, 8.828, 7.405], [6.242, 10.299, 5.29]]}, "structure_after_relaxing": {"cell_A": [[8.323, 0.0, 0.0], [0.0, 11.77, 0.0], [0.0, 0.0, 8.458]], "symbols": ["In", "As", "Al", "As", "In", "As", "Al", "As", "Al", "Sb", "In", "As", "Al", "Sb", "Al", "As", "Al", "As", "In", "As", "Al", "As", "Al", "Sb", "Al", "As", "Al", "Sb", "Al", "Sb", "In", "As"], "positions_A": [[0.116, 0.112, 1.044], [0.128, 1.576, 3.176], [2.113, 2.959, 3.178], [2.116, 4.322, 1.085], [0.005, 0.063, 5.294], [0.015, 1.666, 7.399], [2.128, 2.98, 7.399], [2.134, 4.3, 5.262], [0.021, 5.693, 1.048], [-0.062, 7.27, 3.171], [2.18, 8.893, 3.156], [2.206, 10.357, 0.968], [0.163, 5.753, 5.298], [0.143, 7.301, 7.411], [2.131, 8.998, 7.41], [2.183, 10.359, 5.369], [4.051, 0.147, 1.04], [4.009, 1.403, 3.176], [6.194, 2.869, 3.094], [6.213, 4.406, 0.972], [4.13, 0.078, 5.298], [4.136, 1.49, 7.399], [6.19, 2.89, 7.5], [6.226, 4.415, 5.375], [4.148, 5.774, 1.141], [4.206, 7.22, 3.165], [6.103, 8.786, 3.277], [6.146, 10.36, 1.163], [4.036, 5.843, 5.192], [4.033, 7.238, 7.407], [6.217, 8.876, 7.296], [6.116, 10.385, 5.165]]}}, "second_layer": {"material": "MgS0.25Se0.75", "cell": "one special quasirandom structure of 32 atoms", "unstrained_a_by_Vegards_law_A": 5.862, "mean_strain_in_plane_percent": 0.39, "strain_along_growth_axis_percent": -0.46, "mean_tensile_stress_in_plane_GPa": 0.4, "mean_bond_lengths_A": {"Mg–S": 2.473, "Mg–Se": 2.565}, "band_gap_eV": {"HSE06": 3.709, "HSE06 with spin–orbit coupling": 3.614}, "HSE06_valleys_above_conduction_edge_eV": {"Γ": [0.0], "X": [0.61, 0.61, 0.61], "Δ": [0.79, 0.79, 0.79], "L": [1.64, 1.64, 1.68, 1.68]}, "splitting_of_top_two_valence_bands_from_its_parents_under_this_strain_eV": 0.028, "small_cells_own_highest_level_above_the_valence_edge_eV": 0.027, "structure_before_relaxing": {"cell_A": [[8.323, 0.0, 0.0], [0.0, 11.77, 0.0], [0.0, 0.0, 8.271]], "symbols": ["Mg", "S", "Mg", "S", "Mg", "Se", "Mg", "Se", "Mg", "Se", "Mg", "S", "Mg", "Se", "Mg", "S", "Mg", "Se", "Mg", "Se", "Mg", "Se", "Mg", "Se", "Mg", "Se", "Mg", "Se", "Mg", "Se", "Mg", "Se"], "positions_A": [[0.0, 0.0, 1.034], [0.0, 1.471, 3.102], [2.081, 2.942, 3.102], [2.081, 4.414, 1.034], [0.0, 0.0, 5.169], [0.0, 1.471, 7.237], [2.081, 2.942, 7.237], [2.081, 4.414, 5.169], [0.0, 5.885, 1.034], [0.0, 7.356, 3.102], [2.081, 8.828, 3.102], [2.081, 10.299, 1.034], [0.0, 5.885, 5.169], [0.0, 7.356, 7.237], [2.081, 8.828, 7.237], [2.081, 10.299, 5.169], [4.161, 0.0, 1.034], [4.161, 1.471, 3.102], [6.242, 2.942, 3.102], [6.242, 4.414, 1.034], [4.161, 0.0, 5.169], [4.161, 1.471, 7.237], [6.242, 2.942, 7.237], [6.242, 4.414, 5.169], [4.161, 5.885, 1.034], [4.161, 7.356, 3.102], [6.242, 8.828, 3.102], [6.242, 10.299, 1.034], [4.161, 5.885, 5.169], [4.161, 7.356, 7.237], [6.242, 8.828, 7.237], [6.242, 10.299, 5.169]]}, "structure_after_relaxing": {"cell_A": [[8.323, 0.0, 0.0], [0.0, 11.77, 0.0], [0.0, 0.0, 8.252]], "symbols": ["Mg", "S", "Mg", "S", "Mg", "Se", "Mg", "Se", "Mg", "Se", "Mg", "S", "Mg", "Se", "Mg", "S", "Mg", "Se", "Mg", "Se", "Mg", "Se", "Mg", "Se", "Mg", "Se", "Mg", "Se", "Mg", "Se", "Mg", "Se"], "positions_A": [[0.064, -0.018, 1.094], [0.037, 1.45, 3.083], [2.018, 2.94, 3.035], [2.067, 4.406, 1.046], [0.072, 0.021, 5.1], [0.039, 1.448, 7.237], [2.079, 2.996, 7.282], [2.066, 4.401, 5.144], [0.062, 5.851, 1.032], [0.034, 7.392, 3.079], [2.082, 8.939, 3.094], [2.068, 10.312, 1.037], [0.002, 5.91, 5.157], [0.035, 7.39, 7.235], [2.079, 8.945, 7.215], [2.068, 10.325, 5.147], [4.095, -0.066, 1.036], [4.123, 1.463, 3.083], [6.304, 2.831, 3.093], [6.257, 4.393, 1.047], [4.091, -0.036, 5.156], [4.125, 1.456, 7.234], [6.245, 2.889, 7.222], [6.257, 4.387, 5.142], [4.1, 5.814, 1.041], [4.127, 7.379, 3.08], [6.239, 8.822, 3.093], [6.252, 10.328, 1.037], [4.16, 5.872, 5.148], [4.127, 7.372, 7.234], [6.243, 8.826, 7.222], [6.255, 10.341, 5.152]]}}, "superlattice_before_relaxing": {"cell_A": [[8.323, 0.0, 0.0], [0.0, 11.77, 0.0], [0.0, 0.0, 33.42]], "symbols": ["In", "As", "Al", "As", "In", "As", "Al", "As", "Al", "Sb", "In", "As", "Al", "Sb", "Al", "As", "Al", "As", "In", "As", "Al", "As", "Al", "Sb", "Al", "As", "Al", "Sb", "Al", "Sb", "In", "As", "In", "As", "Al", "As", "In", "As", "Al", "As", "Al", "Sb", "In", "As", "Al", "Sb", "Al", "As", "Al", "As", "In", "As", "Al", "As", "Al", "Sb", "Al", "As", "Al", "Sb", "Al", "Sb", "In", "As", "Mg", "S", "Mg", "S", "Mg", "Se", "Mg", "Se", "Mg", "Se", "Mg", "S", "Mg", "Se", "Mg", "S", "Mg", "Se", "Mg", "Se", "Mg", "Se", "Mg", "Se", "Mg", "Se", "Mg", "Se", "Mg", "Se", "Mg", "Se", "Mg", "S", "Mg", "S", "Mg", "Se", "Mg", "Se", "Mg", "Se", "Mg", "S", "Mg", "Se", "Mg", "S", "Mg", "Se", "Mg", "Se", "Mg", "Se", "Mg", "Se", "Mg", "Se", "Mg", "Se", "Mg", "Se", "Mg", "Se"], "positions_A": [[0.116, 0.112, 1.044], [0.128, 1.576, 3.176], [2.113, 2.959, 3.178], [2.116, 4.322, 1.085], [0.005, 0.063, 5.294], [0.015, 1.666, 7.399], [2.128, 2.98, 7.399], [2.134, 4.3, 5.262], [0.021, 5.693, 1.048], [8.26, 7.27, 3.171], [2.18, 8.893, 3.156], [2.206, 10.357, 0.968], [0.163, 5.753, 5.298], [0.143, 7.301, 7.411], [2.131, 8.998, 7.41], [2.183, 10.359, 5.369], [4.051, 0.147, 1.04], [4.009, 1.403, 3.176], [6.194, 2.869, 3.094], [6.213, 4.406, 0.972], [4.13, 0.078, 5.298], [4.136, 1.49, 7.399], [6.19, 2.89, 7.5], [6.226, 4.415, 5.375], [4.148, 5.774, 1.141], [4.206, 7.22, 3.165], [6.103, 8.786, 3.277], [6.146, 10.36, 1.163], [4.036, 5.843, 5.192], [4.033, 7.238, 7.407], [6.217, 8.876, 7.296], [6.116, 10.385, 5.165], [0.116, 0.112, 9.502], [0.128, 1.576, 11.634], [2.113, 2.959, 11.636], [2.116, 4.322, 9.543], [0.005, 0.063, 13.751], [0.015, 1.666, 15.857], [2.128, 2.98, 15.856], [2.134, 4.3, 13.72], [0.021, 5.693, 9.506], [8.26, 7.27, 11.629], [2.18, 8.893, 11.613], [2.206, 10.357, 9.426], [0.163, 5.753, 13.756], [0.143, 7.301, 15.869], [2.131, 8.998, 15.868], [2.183, 10.359, 13.826], [4.051, 0.147, 9.498], [4.009, 1.403, 11.634], [6.194, 2.869, 11.552], [6.213, 4.406, 9.43], [4.13, 0.078, 13.756], [4.136, 1.49, 15.857], [6.19, 2.89, 15.958], [6.226, 4.415, 13.833], [4.148, 5.774, 9.599], [4.206, 7.22, 11.623], [6.103, 8.786, 11.735], [6.146, 10.36, 9.621], [4.036, 5.843, 13.65], [4.033, 7.238, 15.865], [6.217, 8.876, 15.754], [6.116, 10.385, 13.623], [0.064, 11.752, 18.01], [0.037, 1.45, 19.998], [2.018, 2.94, 19.951], [2.067, 4.406, 17.962], [0.072, 0.021, 22.016], [0.039, 1.448, 24.153], [2.079, 2.996, 24.197], [2.066, 4.401, 22.059], [0.062, 5.851, 17.947], [0.034, 7.392, 19.995], [2.082, 8.939, 20.01], [2.068, 10.312, 17.953], [0.002, 5.91, 22.072], [0.035, 7.39, 24.15], [2.079, 8.945, 24.131], [2.068, 10.325, 22.063], [4.095, 11.704, 17.952], [4.123, 1.463, 19.999], [6.304, 2.831, 20.009], [6.257, 4.393, 17.963], [4.091, 11.734, 22.071], [4.125, 1.456, 24.15], [6.245, 2.889, 24.138], [6.257, 4.387, 22.058], [4.1, 5.814, 17.957], [4.127, 7.379, 19.996], [6.239, 8.822, 20.009], [6.252, 10.328, 17.953], [4.16, 5.872, 22.064], [4.127, 7.372, 24.15], [6.243, 8.826, 24.137], [6.255, 10.341, 22.068], [0.064, 11.752, 26.262], [0.037, 1.45, 28.251], [2.018, 2.94, 28.203], [2.067, 4.406, 26.215], [0.072, 0.021, 30.269], [0.039, 1.448, 32.405], [2.079, 2.996, 32.45], [2.066, 4.401, 30.312], [0.062, 5.851, 26.2], [0.034, 7.392, 28.247], [2.082, 8.939, 28.262], [2.068, 10.312, 26.205], [0.002, 5.91, 30.325], [0.035, 7.39, 32.403], [2.079, 8.945, 32.383], [2.068, 10.325, 30.316], [4.095, 11.704, 26.204], [4.123, 1.463, 28.252], [6.304, 2.831, 28.261], [6.257, 4.393, 26.215], [4.091, 11.734, 30.324], [4.125, 1.456, 32.402], [6.245, 2.889, 32.39], [6.257, 4.387, 30.31], [4.1, 5.814, 26.209], [4.127, 7.379, 28.248], [6.239, 8.822, 28.262], [6.252, 10.328, 26.205], [4.16, 5.872, 30.316], [4.127, 7.372, 32.402], [6.243, 8.826, 32.39], [6.255, 10.341, 30.32]]}, "superlattice_after_relaxing": {"cell_A": [[8.323, 0.0, 0.0], [0.0, 11.77, 0.0], [0.0, 0.0, 33.42]], "symbols": ["In", "As", "Al", "As", "In", "As", "Al", "As", "Al", "Sb", "In", "As", "Al", "Sb", "Al", "As", "Al", "As", "In", "As", "Al", "As", "Al", "Sb", "Al", "As", "Al", "Sb", "Al", "Sb", "In", "As", "In", "As", "Al", "As", "In", "As", "Al", "As", "Al", "Sb", "In", "As", "Al", "Sb", "Al", "As", "Al", "As", "In", "As", "Al", "As", "Al", "Sb", "Al", "As", "Al", "Sb", "Al", "Sb", "In", "As", "Mg", "S", "Mg", "S", "Mg", "Se", "Mg", "Se", "Mg", "Se", "Mg", "S", "Mg", "Se", "Mg", "S", "Mg", "Se", "Mg", "Se", "Mg", "Se", "Mg", "Se", "Mg", "Se", "Mg", "Se", "Mg", "Se", "Mg", "Se", "Mg", "S", "Mg", "S", "Mg", "Se", "Mg", "Se", "Mg", "Se", "Mg", "S", "Mg", "Se", "Mg", "S", "Mg", "Se", "Mg", "Se", "Mg", "Se", "Mg", "Se", "Mg", "Se", "Mg", "Se", "Mg", "Se", "Mg", "Se"], "positions_A": [[0.089, 0.034, 1.143], [0.12, 1.728, 3.106], [2.11, 3.135, 3.174], [2.11, 4.555, 1.155], [0.003, 0.246, 5.271], [0.013, 1.81, 7.409], [2.122, 3.125, 7.425], [2.126, 4.427, 5.285], [0.003, 5.864, 1.067], [8.256, 7.451, 3.177], [2.189, 9.052, 3.196], [2.226, 10.382, 0.941], [0.163, 5.891, 5.278], [0.146, 7.447, 7.393], [2.127, 9.157, 7.428], [2.181, 10.534, 5.393], [4.055, 0.152, 1.163], [4.017, 1.565, 3.179], [6.193, 3.06, 3.048], [6.216, 4.598, 0.925], [4.13, 0.248, 5.311], [4.134, 1.645, 7.411], [6.192, 3.036, 7.516], [6.228, 4.548, 5.378], [4.164, 5.943, 1.142], [4.214, 7.38, 3.17], [6.097, 8.957, 3.315], [6.106, 10.317, 1.078], [4.032, 5.97, 5.177], [4.023, 7.383, 7.39], [6.214, 9.019, 7.302], [6.115, 10.559, 5.19], [0.107, 0.247, 9.514], [0.122, 1.726, 11.645], [2.106, 3.114, 11.653], [2.11, 4.474, 9.558], [0.014, 0.193, 13.75], [0.035, 1.632, 15.954], [2.102, 2.979, 15.793], [2.122, 4.443, 13.756], [0.018, 5.843, 9.495], [8.253, 7.397, 11.631], [2.179, 9.01, 11.653], [2.205, 10.493, 9.464], [0.163, 5.92, 13.784], [0.154, 7.428, 15.921], [2.105, 9.13, 15.902], [2.194, 10.496, 13.859], [4.048, 0.292, 9.496], [4.011, 1.566, 11.611], [6.194, 3.044, 11.602], [6.212, 4.553, 9.449], [4.126, 0.229, 13.708], [4.139, 1.56, 15.791], [6.232, 2.867, 15.916], [6.23, 4.569, 13.919], [4.146, 5.921, 9.591], [4.21, 7.338, 11.632], [6.097, 8.915, 11.751], [6.135, 10.494, 9.638], [4.029, 6.007, 13.692], [4.003, 7.374, 15.924], [6.219, 8.949, 15.706], [6.112, 10.529, 13.631], [0.077, 11.784, 17.968], [0.048, 1.31, 20.064], [2.023, 2.751, 19.935], [2.084, 4.146, 17.863], [0.08, -0.161, 22.03], [0.036, 1.315, 24.132], [2.081, 2.854, 24.165], [2.077, 4.264, 22.018], [0.085, 5.64, 18.003], [0.037, 7.233, 20.019], [2.085, 8.788, 19.959], [2.08, 10.295, 17.932], [0.01, 5.763, 22.1], [0.038, 7.244, 24.172], [2.076, 8.804, 24.116], [2.072, 10.153, 22.032], [4.104, 11.736, 17.837], [4.124, 1.311, 20.02], [6.309, 2.643, 20.066], [6.248, 4.182, 18.003], [4.089, 11.562, 22.071], [4.127, 1.31, 24.141], [6.243, 2.759, 24.128], [6.25, 4.264, 22.056], [4.085, 5.614, 18.031], [4.134, 7.239, 20.019], [6.248, 8.685, 19.951], [6.262, 10.356, 17.999], [4.156, 5.755, 22.093], [4.124, 7.241, 24.173], [6.246, 8.68, 24.13], [6.257, 10.172, 22.046], [0.071, 11.625, 26.235], [0.037, 1.308, 28.215], [2.023, 2.775, 28.168], [2.074, 4.255, 26.19], [0.073, -0.106, 30.243], [0.019, 1.467, 32.279], [2.076, 2.983, 32.491], [2.078, 4.251, 30.258], [0.071, 5.697, 26.213], [0.04, 7.256, 28.253], [2.083, 8.812, 28.224], [2.071, 10.184, 26.174], [0.014, 5.73, 30.302], [0.053, 7.211, 32.411], [2.091, 8.82, 32.319], [2.066, 10.199, 30.265], [4.095, 11.58, 26.214], [4.131, 1.304, 28.291], [6.307, 2.684, 28.216], [6.249, 4.263, 26.194], [4.091, 11.596, 30.397], [4.13, 1.418, 32.472], [6.233, 2.921, 32.392], [6.247, 4.271, 30.22], [4.091, 5.687, 26.225], [4.124, 7.257, 28.261], [6.243, 8.686, 28.225], [6.255, 10.2, 26.18], [4.15, 5.716, 30.302], [4.111, 7.196, 32.422], [6.236, 8.656, 32.331], [6.259, 10.2, 30.285]]}, "run_times": ["r²SCAN+rVV10 relaxation of a strained layer in VASP, 2 runs (32 atoms): 2,272 to 2,522 s each on 16 vCPUs (AMD EPYC, Intel Xeon).", "r²SCAN and HSE06 levels of a strained layer in VASP, 2 runs (32 atoms): 1,040 to 1,619 s each on 16 vCPUs (AMD EPYC, Intel Xeon).", "r²SCAN levels of a strained layer, without and with spin–orbit coupling, in VASP, 2 runs (32 atoms): 373 to 605 s each on 16 vCPUs (AMD EPYC).", "r²SCAN relaxation of the superlattice in VASP (128 atoms): 2,278 s on 60 vCPUs (AMD EPYC)."]}